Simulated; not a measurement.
{"fragment": "CC(C)O", "formula": "C3O", "face": "Ru(10-15)", "about": "Part of a network of reactions for the thermal atomic layer deposition of Ru on itself. The slab was cut from the crystal at rev-vdW-DF2's lattice (a = 2.711, c = 4.276 Å), and is 7.2 Å thick, with its lowest 50% of atoms held. It has narrow (0001) terraces, between steps of both close-packed sorts. In rev-vdW-DF2's tests of this slab with Cl, CO and an adatom, a finer k-mesh than the energies' moved an energy of adsorption by up to 0.01 eV (0.6%), a wider cell (where the site was the same) by 0.01 eV (0.6%), and more held layers by 0.13 eV (7.0%), where the percentages are of those energies' mean size.", "method": "Plane-wave PAW DFT. rev-vdW-DF2 made the structures and vibrations, from starts that learned potentials proposed, and r²SCAN+rVV10, optB88-vdW and RPBE are single points on those structures. optB88-vdW is close kin to rev-vdW-DF2, so their agreement shows little, and RPBE has no dispersion, so it binds large fragments too weakly. A star marks what is adsorbed. Each fragment is alone in its cell on a clean face, where a film that grows is crowded and rough. Energies are electronic, with no zero-point energy unless they say so. The slab is Ru80, with its lowest 40 atoms held, in a cell of 1.35 nm² by 22.5 Å, with a dipole correction. Its k-mesh is 2×2 shifted for structures and 3×3 for energies, which are extrapolated from a Gaussian smearing of 0.2 eV. Each energy had a search for lower electronic states. rev-vdW-DF2's also tested for a magnet, and the other methods have spin only where it found one. Free molecules and solids were relaxed in rev-vdW-DF2 too, in cells and meshes of their own, and each method has one cutoff for them and the slab. Atoms count as bonded within 1.22 times the sum of their covalent radii plus 0.1 Å, and hollows of different stacking aren't told apart. Wavenumbers are with the slab held still, so by the reduced mass the stretch of a bond to one of its atoms is too low, by up to about half where that atom is much the lighter.", "search": "The learned potential PET-MAD relaxed 112 starts, which were made by docking it at random sites. It then tried 64 changes to the lowest. Another learned potential relaxed 144 more starts. DFT relaxed 5 of the proposed structures.", "known_errors": ["Against 9 binding energies of H, O and small molecules on Ru, Rh and Ir, derived from measurements, the mean absolute error was 0.33 eV (29% of the mean size) in rev-vdW-DF2, 0.49 (43%) in r²SCAN+rVV10, 0.33 (29%) in optB88-vdW and 0.29 (25%) in RPBE. In rev-vdW-DF2, all of them were too strong. RPBE's error is mostly that of NH₃ and two alkanes, which it binds too weakly or not at all. In rev-vdW-DF2, 7 differences between them of over 0.2 eV (0.61 on average) were 25% off, and 100% had the right sign. So rev-vdW-DF2 missed our pass mark (0.2 eV and 25%, with differences under 50% off and 85% right in sign). Trends between faces are barely tested. No measured case had a halogen, a precursor or a large ligand, or was on Mo or a compound.", "No measured case had B, Si, P, a bare cluster or a C–C scission, and the error in an energy of formation grows with each atom.", "A random 75 early fragments were searched again, about three times as hard and from another seed. In rev-vdW-DF2 that found a state over 0.1 eV lower (3% of a mean formation energy) in 6 of them, by at most 0.8 eV. The larger ones among them had had about 50 to 65 starts on PET-MAD, where later ones have 112."], "first_starts_that_became_something_else_on_PET-MAD": {"CCCO*": 12, "cyclo[C(O)CC]*": 9, "C2* + CO*": 1, "cyclo[C(C)CO]*": 1}, "formation_energy_eV": {"reaction": "3 CH4(g) + H2O(g) → CC(C)O* + 7 H2(g)", "rev-vdW-DF2": 3.73, "r²SCAN+rVV10": 4.08, "optB88-vdW": 3.89, "RPBE": 5.16, "range": "1.43 eV, 34% of their mean size (0.35 eV without RPBE)", "signs": "agree"}, "in_rev-vdW-DF2": {"bonded": "C to 3 Ru (×2); C to 2 Ru; O to 1 Ru", "bonds_to_the_slab_Å": {"C1–Ru(s)": [1.98, 2.08, 2.11], "C2–Ru(s)": [2.21, 2.48], "C3–Ru(s)": [1.98, 2.08, 2.11], "O4–Ru(s)": [1.99]}, "own_bonds_Å": {"C1–C2": 1.49, "C2–C3": 1.49, "C2–O4": 1.33}, "bader_charge_e": -1.43, "bader_charges_e": {"C1": -0.5, "C2": 0.59, "C3": -0.5, "O4": -1.01}, "work_function_eV": {"clean": 4.87, "with_it": 5.04}, "d_band_centre_of_the_bonded_atoms_when_clean_eV": -1.5, "largest_move_of_a_slab_atom_Å": 0.17, "wavenumbers_cm-1": "190 346 347 403 445 460 601 621 677 886 1008 1166", "poses_and_their_eV_above_it_on_the_structures_mesh": [["C to 4 Ru; C to 2 Ru; C to 3 Ru; O to 1 Ru", 0.0], ["C to 3 Ru (×2); C to 2 Ru; O to 1 Ru", 0.0], ["C to 2 Ru; C to 3 Ru", 0.23], ["C to 4 Ru; C to 3 Ru", 0.4], ["C to 3 Ru (×2)", 0.49]], "structure_Å": "C1 0.00 0.00 0.05; C2 0.43 1.29 0.66; C3 -0.27 2.45 0.05; O4 1.52 1.40 1.41; Ru(s) 0.37 1.28 -1.56; Ru(s) 0.64 -1.41 -1.38; Ru(s) -1.82 -0.32 -0.65; Ru(s) 2.77 1.54 -0.13; Ru(s) 0.06 3.97 -1.38; Ru(s) -2.12 2.38 -0.65"}, "run_times": ["a search for a fragment's poses with the learned potential PET-MAD (84 atoms): 418 s on 16 vCPUs (AMD EPYC).", "relaxations with a learned potential, and not DFT (84 atoms): 16 s on one shared H100.", "rev-vdW-DF2 relaxation of a slab, 6 runs (80 to 84 atoms): 45 to 122 s each on 16 vCPUs (AMD EPYC, Intel Xeon).", "rev-vdW-DF2 single point on a slab, with a search for lower electronic states, 4 runs (80 to 84 atoms): 29 to 2,573 s each on 16 vCPUs (AMD EPYC, Intel Xeon).", "r²SCAN+rVV10 single point on a slab, with a search for lower electronic states, 2 runs (80 to 84 atoms): 156 to 334 s each on 16 vCPUs (AMD EPYC, Intel Xeon).", "optB88-vdW single point on a slab, with a search for lower electronic states, 2 runs (80 to 84 atoms): 54 to 73 s each on 16 vCPUs (AMD EPYC).", "RPBE single point on a slab, with a search for lower electronic states, 2 runs (80 to 84 atoms): 37 to 78 s each on 16 vCPUs (AMD EPYC).", "rev-vdW-DF2 force constants of an adsorbate by finite differences in the DFT code (84 atoms): 565 s on 16 vCPUs (AMD EPYC)."]}